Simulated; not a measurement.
{"formula": "YGaSi", "space_group": "Imma", "property": "Bader charges", "method": {"name": "r²SCAN, with Bader's analysis of the density", "program": "our DFT code", "known_error": "In our tests on over 100 crystals, our DFT code's and VASP's mean charges of an element differed by 0.01 e in the median, and by about 0.3 e at most, in perchlorates, where our DFT code's match a calculation with all the electrons."}, "notes": ["A Bader charge is not an oxidation state: in a salt it's usually smaller, and in an alloy it also counts how the atoms share the space.", "Our own script averages the atoms' charges, and gives any maximum of the density on a bond between two like atoms of a non-metal or metalloid to those atoms.", "Electrons between the atoms, as in an electride, count as an atom's unless the density has a maximum there."], "structure": {"cell": {"a": 4.116, "b": 4.138, "c": 13.954}, "sites": [["Y", "4e", 0, 0.25, 0.1315], ["Ga", "4e", 0, 0.25, 0.5416], ["Si", "4e", 0, 0.25, 0.7096]], "relaxed_in": "r²SCAN", "starting_structure": "a calculated one from the Alexandria database"}, "values": {"mean_charges_e": {"Y": 1.62, "Ga": -0.71, "Si": -0.91}, "mean_basin_volumes_Å3": {"Y": 16.3, "Ga": 21.5, "Si": 21.6}}, "ground_state": {"method": "r²SCAN", "program": "our DFT code", "energy_above_hull_meV_per_atom": 0, "magnetic_order": "none"}, "notes_on_the_results": {"notes": ["The remaining notes are on the crystal's structure and ground state.", "The crystal's relaxation began in space group C2/m with 6 atoms in the primitive cell, and ended within 0.03 Å of the higher symmetry of space group Imma."]}, "run_times": {"this_property": ["Our DFT code, r²SCAN single point with Bader charges (6 atoms, 720 k-points): 23 s on 4 vCPUs (AMD EPYC)."]}}